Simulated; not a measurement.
{"material": "amorphous Ge₂₃Sb₂₂Sn₈Se₄₇", "family": "selector and phase-change alloys", "design": {"base": "Se", "second": "Sn", "second_percent": 8, "third": "Sb", "third_percent": 22, "fourth": "Ge", "fourth_percent": 23}, "nominal_atomic_percent": {"Ge": 23.0, "Sb": 22.0, "Se": 47.0, "Sn": 8.0}, "method": "One cell of this glass, which learned potentials quenched from the melt and DFT then relaxed. One cell's values scatter about the glass's. The melts were cooled under a load, which was chosen to bring six trial glasses near their measured densities. So fast a quench leaves more disorder than a real glass has, and the composition may really crystallise or unmix. VASP then calculated the cells in r²SCAN+rVV10 at one k-point, without spin. A cell counts as relaxed if no force is over 0.15 eV/Å. A learned potential proposes how the ions follow a strain or a field, and directions in which it slides are pinned. That can leave one cell's modulus a fifth too high. The moduli are Voigt's averages, an upper bound. Neighbours are counted within 0.4 Å of the sum of their covalent radii but not across four-membered rings, and their means are over the atoms. The mean bond length averages each kind of bond's median. The formation energy is from the elements' crystals and molecules, whose runs had their own cutoff and k-meshes, with no correction. The electrons' responses are plain r²SCAN's. The spectrum is of independent electrons on a finer mesh, with the empty bands raised by HSE06's shift. Tauc's line is fitted where α is 100,000 to 400,000 per cm. The index is at 1550 nm, from that spectrum alone. The index leaves out the defects' absorption, below the Tauc gap or under 0.25 eV in r²SCAN. From that cut up to the foot of the range of Tauc's fit, or to 0.2 eV above the cut if that is higher, ε₂ is capped by a curve of Tauc's form, (1 − cut/E)², which is scaled to meet the spectrum there, so that ε₂ falls to zero with no step. That shape is a choice. The cut, and the share of ε₂ that the cap keeps, are the whole glass's. A nearly gapless cell's index can be a fifth from the others'.", "check_against_measurements": {"summary": "Against measurements on chalcogenide films and glasses, this method's mean error, and its root-mean-square error in a change, were: density 3% low and 4% (32 cases, and 1 with no value); Young's modulus 14% low and 20% (32 cases); index 7% high and 11% (18 cases); dielectric constant κ 4% high and 24% (8 cases, and 2 with no value); Tauc gap 22% low and 29% (27 cases). Over amorphous materials of all sorts, they were 1% high and 2% for 50 bond lengths, and 1% high and 13% for 53 coordination numbers. Between like materials the Tauc gap did no better than predicting no change. There were too few cases to judge dielectric constant κ. No formation energy or thermal conductivity was compared. The check didn't have the cap on the spectrum, so the errors with that are untested.", "properties": {"density": {"bar": "met", "least_change_taken_as_resolved": "10%"}, "Young's modulus": {"bar": "missed, with an error in a change of 20%, against a bar of 13% and 44% for predicting no change", "least_change_taken_as_resolved": "22%"}, "refractive index": {"bar": "missed, with an error in a change of 11%, against a bar of 3.5% and 22% for predicting no change", "least_change_taken_as_resolved": "13%"}, "mean bond length": {"bar": "missed, with an error in a change of 2.7% among films, against a bar of 2% and 22% for predicting no change", "least_change_taken_as_resolved": "4%"}, "mean coordination number": {"bar": "missed, with an error in a change of 13% (15% among films), against a bar of 10% and 69% for predicting no change", "least_change_taken_as_resolved": "17%"}}, "failed": {"Tauc gap, between like materials": "an error in a change of 29%, against a bar of 9% and 24% for predicting no change"}}, "atoms_in_the_cell": {"Ge": 23, "Sb": 22, "Se": 47, "Sn": 8}, "density_g_per_cm3": 5.183, "youngs_modulus_gpa": null, "mean_coordination": 2.92, "mean_bond_length_angstrom": 2.607, "formation_energy_ev_per_atom": -0.15, "refractive_index": 3.732, "tauc_gap_ev": null, "bulk_modulus_gpa": null, "shear_modulus_gpa": null, "hse06_gap_between_levels_at_gamma_ev": 0.525, "failures": ["It gave no response to a field. Its ε∞ was very uneven or far too large, as a level in the gap can make it, and is left out."], "structure_from_the_learned_potential": {"cubic_cell_side_angstrom": 14.23, "positions_angstrom": {"Ge": [[9.804, 11.496, 8.697], [9.465, 7.809, 12.102], [10.916, 7.318, 4.83], [11.439, 12.26, 10.414], [1.917, 9.855, 13.525], [2.234, 13.649, 6.931], [5.13, 12.719, 4.282], [0.667, 6.769, 1.666], [3.395, 3.311, 10.986], [10.758, 11.377, 12.661], [1.025, 5.898, 7.418], [13.848, 9.585, 7.973], [8.726, 0.272, 13.883], [12.757, 5.675, 5.312], [13.592, 11.801, 9.166], [4.406, 10.268, 13.132], [3.753, 5.486, 3.072], [13.337, 11.968, 0.744], [11.413, 0.479, 10.429], [7.789, 2.649, 6.673], [10.307, 3.296, 3.911], [10.208, 2.362, 11.538], [10.71, 12.133, 6.4]], "Sb": [[9.054, 14.047, 5.119], [1.992, 2.467, 1.494], [7.685, 12.175, 3.418], [4.197, 2.198, 5.316], [7.351, 10.833, 9.762], [7.967, 0.544, 8.345], [3.339, 10.876, 9.565], [6.943, 8.552, 4.172], [4.902, 13.489, 0.485], [10.678, 6.037, 1.151], [4.926, 13.78, 6.769], [13.97, 2.832, 11.828], [4.597, 8.209, 5.83], [8.463, 6.375, 5.272], [11.93, 9.59, 6.021], [4.288, 3.983, 7.61], [7.863, 8.311, 8.367], [2.037, 3.736, 4.047], [7.616, 2.315, 10.634], [12.39, 12.374, 3.218], [8.542, 4.877, 2.731], [1.661, 13.216, 9.484]], "Se": [[10.016, 2.252, 13.926], [4.941, 5.023, 11.431], [12.334, 10.092, 13.895], [0.483, 6.963, 5.173], [10.537, 0.855, 8.239], [1.506, 11.459, 1.025], [6.773, 2.369, 4.553], [9.929, 12.601, 0.356], [3.487, 1.939, 12.897], [10.362, 0.969, 3.185], [6.833, 4.414, 7.938], [12.656, 3.915, 3.6], [14.219, 14.185, 3.513], [1.317, 4.429, 10.525], [11.756, 4.232, 11.51], [5.639, 11.006, 0.815], [8.568, 6.811, 14.047], [10.059, 3.41, 6.281], [14.139, 7.539, 9.161], [5.309, 11.218, 7.736], [0.921, 10.84, 11.618], [8.721, 10.103, 12.247], [5.342, 4.922, 1.309], [13.03, 12.86, 6.931], [4.007, 0.046, 2.812], [5.164, 5.762, 4.981], [7.022, 0.609, 1.279], [4.169, 1.895, 9.26], [8.178, 10.502, 5.374], [7.854, 14.106, 11.728], [13.359, 13.931, 13.603], [11.761, 7.703, 11.823], [11.309, 8.099, 2.628], [3.751, 10.786, 3.984], [0.814, 7.78, 13.557], [10.596, 9.162, 8.439], [1.364, 4.705, 0.252], [8.296, 6.659, 10.36], [13.591, 1.275, 9.776], [1.834, 9.702, 7.102], [5.225, 7.432, 8.333], [13.181, 4.445, 7.306], [1.446, 1.619, 6.593], [5.534, 8.473, 12.136], [2.998, 7.607, 2.3], [13.84, 10.303, 3.932], [4.541, 12.114, 11.631]], "Sn": [[11.479, 6.513, 9.41], [3.504, 7.863, 10.382], [13.093, 1.379, 5.788], [3.619, 6.35, 13.884], [5.862, 3.194, 13.408], [13.357, 1.638, 1.471], [1.794, 13.227, 12.736], [1.601, 11.583, 5.272]]}}, "structure_relaxed_by_dft": {"cubic_cell_side_angstrom": 14.239, "positions_angstrom": {"Ge": [[9.723, 11.58, 8.662], [9.428, 7.815, 12.115], [10.867, 7.232, 4.751], [11.402, 12.224, 10.425], [1.93, 9.96, 13.625], [2.219, 13.62, 6.813], [5.226, 12.8, 4.399], [0.703, 6.906, 1.777], [3.466, 3.348, 11.09], [10.71, 11.457, 12.771], [1.016, 5.879, 7.483], [13.875, 9.551, 7.86], [8.69, 0.237, 13.953], [12.724, 5.649, 5.338], [13.515, 11.779, 9.043], [4.39, 10.344, 13.175], [3.795, 5.466, 3.077], [13.365, 11.994, 0.699], [11.45, 0.453, 10.43], [7.811, 2.686, 6.646], [10.364, 3.258, 3.864], [10.274, 2.312, 11.611], [10.721, 12.049, 6.325]], "Sb": [[9.167, 14.056, 5.191], [1.876, 2.436, 1.557], [7.733, 12.282, 3.472], [4.236, 2.141, 5.381], [7.275, 10.804, 9.741], [8.14, 0.511, 8.215], [3.198, 10.855, 9.55], [6.835, 8.544, 4.061], [4.778, 13.55, 0.551], [10.622, 5.774, 0.999], [4.96, 13.811, 6.881], [13.966, 2.841, 11.964], [4.527, 8.189, 5.801], [8.357, 6.306, 5.058], [11.948, 9.527, 5.851], [4.316, 3.95, 7.654], [7.87, 8.289, 8.356], [2.078, 3.709, 4.102], [7.67, 2.132, 10.678], [12.352, 12.3, 3.138], [8.508, 4.666, 2.625], [1.539, 13.265, 9.396]], "Se": [[10.05, 2.194, 14.008], [5.001, 5.114, 11.391], [12.324, 10.104, 13.945], [0.485, 6.912, 5.216], [10.641, 1.288, 8.346], [1.511, 11.578, 1.104], [6.75, 2.499, 4.541], [9.802, 12.582, 0.547], [3.772, 1.973, 12.986], [10.513, 0.922, 3.215], [6.875, 4.354, 8.056], [12.688, 3.907, 3.571], [0.007, 14.137, 3.474], [1.346, 4.435, 10.704], [11.768, 4.246, 11.566], [5.715, 11.121, 0.767], [8.517, 6.765, 14.041], [10.06, 3.482, 6.222], [14.204, 7.573, 9.225], [5.266, 11.222, 7.81], [0.926, 10.854, 11.683], [8.701, 10.104, 12.237], [5.352, 4.865, 1.322], [13.027, 12.901, 6.866], [3.946, 0.031, 2.925], [5.168, 5.704, 5.038], [6.883, 0.776, 1.186], [4.129, 1.902, 9.335], [8.101, 10.448, 5.288], [7.989, 13.959, 11.752], [13.316, 13.95, 13.591], [11.739, 7.703, 11.854], [11.393, 7.768, 2.473], [4.044, 10.773, 4.089], [0.846, 7.864, 13.652], [10.529, 9.209, 8.387], [1.288, 4.72, 0.411], [8.243, 6.669, 10.381], [13.637, 1.343, 9.858], [1.869, 9.807, 7.045], [5.161, 7.47, 8.324], [13.172, 4.453, 7.356], [1.46, 1.687, 6.68], [5.448, 8.497, 12.204], [3.121, 7.638, 2.331], [13.523, 10.053, 3.652], [4.471, 12.161, 11.614]], "Sn": [[11.532, 6.661, 9.38], [3.462, 7.825, 10.416], [13.162, 1.384, 5.692], [3.583, 6.302, 13.925], [6.108, 3.313, 13.338], [13.238, 1.555, 1.492], [1.867, 13.332, 12.449], [1.571, 11.584, 4.929]]}}, "notes_on_the_results": {"why_null": "Values of tauc_gap_ev that aren't known to be sound are left out. Values of youngs_modulus_gpa, bulk_modulus_gpa and shear_modulus_gpa that aren't known to be sound are left out."}, "run_times": ["melt and quench on a learned NEP in LAMMPS, and an anneal on PET-MAD-S 1.6, 6 runs (100 atoms): 709 to 2,722 s each on 4 vCPUs (AMD EPYC, Intel Xeon).", "r²SCAN+rVV10 relaxation in VASP, 6 runs (100 atoms): 642 to 1,626 s each on 16 vCPUs (AMD EPYC, Intel Xeon).", "r²SCAN response to a field in VASP, 4 runs (100 atoms): 1,612 to 3,175 s each on 16 vCPUs (AMD EPYC, Intel Xeon).", "r²SCAN+rVV10 force constants in VASP, 3 runs (100 atoms): 409 to 612 s each on 16 vCPUs (AMD EPYC).", "r²SCAN+rVV10 elastic constants in VASP, 6 runs (100 atoms): 861 to 1,594 s each on 16 vCPUs (AMD EPYC, Intel Xeon).", "HSE06 levels in VASP, 4 runs (100 atoms): 160 to 326 s each on 16 vCPUs (AMD EPYC).", "r²SCAN optical spectrum in VASP, 4 runs (100 atoms): 430 to 587 s each on 16 vCPUs (AMD EPYC, Intel Xeon)."]}